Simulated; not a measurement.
{"formula": "BaSr2ZrO5", "space_group": "Immm", "property": "dielectric response", "method": {"name": "r²SCAN perturbation theory, at 0 K", "program": "dft"}, "notes": ["The indices and the reflectance, at normal incidence, hold well below the gap and above the vibrations, and the polarisability is by Clausius and Mossotti's relation. A single permittivity is a mean over directions, and the single index and the reflectance follow from the mean electronic permittivity. The principal indices are listed lowest first, and the birefringence is their spread.", "Tensors have x along a and y in the plane of a and b, and a Born tensor is that of the atom at its site's listed position, with a row for each direction of the field. An element's sites are numbered in the structure's order.", "The listed frequencies are harmonic, at Γ and transverse, with each degenerate set given once, and a negative one is imaginary. Stability away from Γ wasn't calculated.", "The remaining notes are on the crystal's structure and ground state.", "The gap in r²SCAN is typically 20 to 30% too narrow, by our tests."], "structure": {"cell": {"a": 4.08, "b": 6.102, "c": 11.984}, "sites": [["Ba", "2a", 0, 0, 0], ["Sr", "4j", 0.5, 0, 0.2838], ["Zr", "2c", 0.5, 0.5, 0], ["O", "2d", 0.5, 0, 0.5], ["O", "8l", 0, 0.2381, 0.3708]], "relaxed_in": "r²SCAN", "starting_structure": "a calculated one from the Alexandria database"}, "values": {"static_permittivity": null, "electronic_permittivity": 3.87, "ionic_permittivity": null, "refractive_index": 1.97, "principal_refractive_indices": [1.957, 1.964, 1.983], "birefringence": 0.026, "reflectance_below_the_gap": 0.106, "electronic_polarisability_Å3_per_formula_unit": 17.4, "static_permittivity_tensor": null, "electronic_permittivity_tensor": [[3.93, 0, 0], [0, 3.83, 0], [0, 0, 3.86]], "born_charges_e": [{"site": "Ba", "mean": 2.69, "tensor": [[2.92, 0, 0], [0, 3.14, 0], [0, 0, 2.01]]}, {"site": "Sr", "mean": 2.41, "tensor": [[2.14, 0, 0], [0, 2.22, 0], [0, 0, 2.86]]}, {"site": "Zr", "mean": 5.32, "tensor": [[5.89, 0, 0], [0, 4.91, 0], [0, 0, 5.16]]}, {"site": "O1", "mean": -2.78, "tensor": [[-4.79, 0, 0], [0, -1.7, 0], [0, 0, -1.86]]}, {"site": "O2", "mean": -2.51, "tensor": [[-2.07, 0, 0], [0, -2.7, 0.75], [0, 0.71, -2.76]]}], "infrared_active_frequencies_cm-1": [-23, 42, 81, 119, 138, 145, 226, 234, 272, 272, 314, 415, 496, 609], "permittivity_that_each_adds": null, "other_optical_frequencies_cm-1": [89, 124, 135, 178, 190, 230, 233, 381, 469, 613], "highest_polar_longitudinal_frequency_cm-1": 722}, "ground_state": {"method": "r²SCAN", "program": "dft", "energy_above_hull_meV_per_atom": 58, "magnetic_order": "none"}, "notes_on_the_results": {"notes": ["The static permittivity is too unsure to count as a result. A vibration at Γ is imaginary, at 23i cm⁻¹, so in r²SCAN the crystal would distort, unless zero-point motion or heat holds it. The ions' response holds only at a minimum. Moving the atoms along the vibration at 23i cm⁻¹ would lower the space group to Imm2. From the electrons and the real vibrations alone, the static permittivity would be 21.2 along a, 80.7 along b and 17.4 along c, with a mean of 39.7. That leaves out a polar vibration that came out imaginary or at zero, so a real crystal's value may be far higher for a field along that vibration's dipole.", "The lowest optical vibration's kinetic energy is 69% Ba, 17% O and 10% Sr, and the highest one's 100% O.", "By site, the lowest vibration's kinetic energy is 69% Ba, 16% O2 and 10% Sr.", "The structure's symmetry forbids piezoelectricity."], "on_the_method": {"known_error": "In our tests against measurements, in r²SCAN, electronic permittivities under 5, in transition metals' compounds, were typically 10% off (4 crystals)."}}, "run_times": {"this_property": ["r²SCAN DFPT Γ-point phonons, permittivity and Born charges with their ground state (9 atoms, 72 k-points, further k-points of its own for the field's response): 26 s on 16 vCPUs (Intel Xeon)."]}}